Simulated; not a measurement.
{"material": "amorphous SiO₂/largely crystalline HfO₂ with an oxide layer of Ra", "family": "dipole layers between amorphous silica and largely crystalline hafnia", "design": {"dopant": "Ra", "codopant": null, "share": 50}, "added_cations_1e14_per_cm2": {"Ra": 7.26}, "method": "Learned potentials made this structure. NEP89 quenched the two films, and PET-MAD relaxed them, and then, with every mass set to 25 u, melted the middle of the stack at 5000 K, held it at 3200 K for 4.5 ps, cooled it to 1400 K in 9 ps and then to 100 K, and relaxed it. r²SCAN at 500 eV (PAW, Γ point, dipole correction) then relaxed it for up to 12 steps, towards 0.12 eV/Å. Atoms tagged 0 stayed where the potentials put them, and those tagged 2 moved as one body. The undoped stacks' and crystalline oxides' values were calculated beforehand in the DFT code, with the same PAW files. A threshold shift is the vacuum step of a blank, which is the same stack with a layer of HfO₂, less this stack's.", "check_against_measurements": "This method missed its check: for six elements, differences between mean shifts were 0.32 V off, where 0.25 was allowed and predicting no change gives 0.44. That supports a large change's direction, and not its size. The other quantities are unchecked. No measured shift was compared for Ra.", "limits": "There is no silicon channel, gate metal or fixed charge, and the layer was put at the interface by hand. The potentials have no explicit long-range electrostatics. PET-MAD's energies favour large dipoles more than r²SCAN's do, so it probably exaggerates differences between layers. The slab's free faces can set its gap. The melt's height is fixed by an assumed volume for each oxide, which the added thickness mostly repeats.", "note": "This is one small glass. Its step scatters from glass to glass by 0.6 to 1.2 V, depending on the layer, so only the mean of many is a prediction. A state's shares are as the DFT code divides it among the atoms, and another division would give other shares.", "zero_of_the_shifts": "The blank only adds HfO₂ to HfO₂, which should shift nothing, yet its vacuum step lies 0.26 ± 0.05 V from that of the stack with no layer, for an unknown cause. So the zero of these shifts is unsure by about that much, and those from the blank were mostly more negative than the measured ones.", "threshold_shift_of_all_cells_V": {"mean": -1.057, "standard_error": 0.083, "cells": 127, "mean_from_the_stack_with_no_layer": -0.793}, "r2SCAN": {"vacuum_step_hafnia_less_silica_eV": -0.555, "slab_gap_eV": 4.017, "highest_filled_state_shares": {"O": 0.93, "Si": 0.04, "Hf": 0.01, "Ra": 0.02}, "lowest_empty_state_shares": {"O": 0.61, "Si": 0.05, "Hf": 0.19, "Ra": 0.16}, "threshold_shift_V": -0.969, "largest_force_left_eV_per_angstrom": 0.142, "dopants": {"Ra": {"effective_coordination_number": 5.83, "oxygen_bond_angstrom": 2.791, "share_of_its_oxygens_on_Si": 0.36, "share_of_its_oxygens_on_Hf": 0.67}}, "Si_O_Si_bridges": 45, "oxygens_on_one_Si": 6, "O_O_bonds": 0}, "structure_from_the_learned_potentials": {"cell_angstrom": [10.5, 10.5, 30.0], "elements": "O Si Si O O O Si O O O O Si O Si Si O Si Si O O O Si Si O O O O O O O O O Si O O O Si Si O O O Si O O O O Si O Si O Si O O O O Si O O Si Si O O Si Si O O Si O Si O O O Hf O O Hf O O Hf O O O Hf Hf Hf O O Hf O O Hf O O Hf O O O Hf O O O O O O Hf Hf O O O O O O O O O O O Hf Hf O O O O O O Hf Hf O O Hf O O Hf Hf Hf O O O O Hf O Hf Hf Hf O Ra Ra Ra Ra Ra Ra O O Ra O O O O O Ra", "tags": "1101111001111010111110111011011110010100000000110000011001111100100100001221221122211221221112221111111221112112122212211121221222112222211112211111111111111111", "positions_angstrom": [[1.7, 2.389, 9.09], [1.845, 8.245, 9.38], [0.545, 3.571, 8.824], [0.899, 3.651, 12.908], [0.04, 3.988, 10.268], [6.956, 1.214, 12.302], [2.949, 2.435, 10.12], [4.433, 6.752, 5.237], [5.133, 9.379, 5.732], [8.125, 9.218, 10.248], [4.841, 5.504, 9.478], [6.838, 4.484, 11.634], [9.235, 1.812, 13.395], [8.955, 9.348, 6.873], [8.018, 8.678, 11.826], [5.259, 4.156, 5.292], [10.083, 6.922, 10.791], [8.364, 3.141, 13.866], [3.492, 9.567, 12.614], [4.457, 2.192, 9.497], [8.2, 4.01, 12.501], [8.358, 6.497, 8.127], [3.568, 10.214, 11.179], [5.623, 3.447, 12.106], [2.628, 3.867, 10.926], [4.256, 7.725, 7.674], [9.134, 6.444, 9.572], [0.695, 5.928, 11.548], [6.817, 6.023, 8.05], [6.581, 8.535, 12.443], [9.096, 7.424, 11.974], [9.038, 3.79, 15.172], [5.55, 0.918, 9.335], [9.848, 2.943, 7.849], [9.446, 10.3, 8.087], [6.476, 5.936, 12.022], [4.066, 5.213, 5.671], [1.103, 4.295, 11.489], [5.896, 3.523, 7.703], [5.955, 1.586, 5.777], [10.474, 4.151, 5.56], [6.244, 3.152, 6.157], [1.408, 8.662, 7.91], [2.59, 8.597, 5.669], [10.284, 9.016, 5.948], [8.441, 7.936, 7.447], [5.867, 2.214, 13.111], [9.277, 0.989, 10.741], [6.064, 0.06, 6.391], [7.864, 3.404, 5.97], [1.165, 8.214, 6.377], [2.559, 4.74, 5.223], [1.379, 4.453, 7.726], [7.186, 1.068, 9.364], [2.786, 1.194, 11.195], [1.242, 4.994, 6.174], [0.971, 6.608, 6.206], [2.584, 6.762, 9.367], [8.568, 0.885, 12.217], [8.542, 0.136, 9.504], [5.058, 10.449, 10.546], [7.021, 4.192, 10.018], [9.262, 3.897, 6.635], [3.867, 6.323, 8.464], [2.833, 9.306, 10.039], [5.434, 0.229, 7.891], [4.122, 8.143, 6.076], [0.531, 8.133, 10.305], [6.134, 4.733, 8.764], [9.126, 5.378, 7.277], [7.634, 10.082, 6.234], [3.843, 5.244, 7.27], [7.334, 0.764, 18.862], [5.639, 7.704, 22.96], [5.637, 10.428, 22.767], [3.242, 7.047, 16.143], [9.138, 7.704, 22.959], [7.39, 5.218, 24.722], [0.207, 0.665, 19.312], [9.787, 7.65, 18.783], [9.141, 10.427, 22.767], [0.388, 2.777, 24.772], [9.138, 3.925, 24.348], [0.653, 6.076, 18.959], [0.374, 8.488, 16.897], [3.887, 5.218, 24.722], [9.136, 2.453, 22.959], [9.925, 3.247, 16.931], [3.887, 8.026, 24.774], [7.388, 2.776, 24.777], [9.336, 8.446, 20.691], [2.097, 8.719, 15.897], [4.064, 5.682, 17.486], [9.14, 9.174, 24.35], [0.389, 8.026, 24.773], [0.389, 10.469, 24.724], [6.052, 4.74, 19.857], [2.226, 8.263, 20.915], [9.694, 4.915, 17.879], [2.944, 6.09, 14.52], [6.857, 10.291, 17.244], [5.61, 2.014, 18.678], [3.61, 3.977, 19.767], [0.387, 5.219, 24.722], [2.139, 3.924, 24.348], [5.586, 8.546, 20.916], [3.734, 9.42, 20.58], [4.594, 1.542, 13.767], [7.388, 10.467, 24.724], [3.847, 1.818, 21.172], [4.932, 8.081, 16.078], [9.14, 5.178, 22.764], [3.991, 6.906, 21.229], [2.139, 10.427, 22.767], [5.639, 5.178, 22.766], [5.639, 2.453, 22.961], [7.224, 1.995, 20.863], [5.639, 3.925, 24.349], [7.388, 6.589, 23.248], [9.434, 8.027, 15.745], [0.496, 10.35, 17.523], [1.161, 2.969, 16.209], [2.139, 2.452, 22.959], [2.398, 7.099, 19.284], [3.888, 2.777, 24.775], [3.888, 1.338, 23.25], [4.394, 5.872, 19.477], [7.389, 8.026, 24.776], [2.137, 5.178, 22.765], [2.139, 9.174, 24.349], [0.372, 1.77, 21.097], [6.215, 10.071, 19.93], [0.387, 6.588, 23.248], [5.639, 9.174, 24.35], [0.387, 1.338, 23.249], [2.138, 7.704, 22.957], [3.888, 10.468, 24.725], [0.746, 9.494, 20.383], [1.242, 6.535, 17.043], [2.091, 2.848, 20.654], [8.884, 10.137, 19.675], [7.387, 1.338, 23.25], [3.888, 6.589, 23.248], [5.433, 2.868, 20.477], [0.326, 6.966, 21.072], [6.038, 9.841, 14.586], [1.773, 1.233, 13.873], [7.34, 7.352, 17.315], [4.238, 6.896, 12.255], [4.09, 10.08, 18.142], [3.64, 3.229, 17.07], [9.198, 1.983, 18.364], [5.408, 7.612, 19.145], [8.734, 4.07, 20.441], [6.86, 2.704, 14.356], [7.518, 7.594, 21.048], [1.971, 1.715, 19.016], [0.937, 4.371, 19.918], [8.795, 9.864, 12.722], [0.233, 5.958, 14.368]]}, "structure_after_r2SCAN": {"cell_angstrom": [10.5, 10.5, 30.0], "elements": "O Si Si O O O Si O O O O Si O Si Si O Si Si O O O Si Si O O O O O O O O O Si O O O Si Si O O O Si O O O O Si O Si O Si O O O O Si O O Si Si O O Si Si O O Si O Si O O O Hf O O Hf O O Hf O O O Hf Hf Hf O O Hf O O Hf O O Hf O O O Hf O O O O O O Hf Hf O O O O O O O O O O O Hf Hf O O O O O O Hf Hf O O Hf O O Hf Hf Hf O O O O Hf O Hf Hf Hf O Ra Ra Ra Ra Ra Ra O O Ra O O O O O Ra", "tags": "1101111001111010111110111011011110010100000000110000011001111100100100001221221122211221221112221111111221112112122212211121221222112222211112211111111111111111", "positions_angstrom": [[1.679, 2.372, 9.072], [1.895, 8.31, 9.39], [0.545, 3.571, 8.824], [1.062, 3.819, 12.857], [0.043, 4.023, 10.252], [6.993, 1.668, 12.219], [2.948, 2.498, 10.074], [4.433, 6.752, 5.237], [5.133, 9.379, 5.732], [8.112, 9.334, 10.221], [4.837, 5.488, 9.463], [7.129, 4.787, 11.441], [9.37, 2.076, 13.219], [8.955, 9.348, 6.873], [8.052, 8.829, 11.806], [5.259, 4.156, 5.292], [10.107, 7.054, 10.778], [8.666, 3.485, 13.733], [3.622, 9.74, 12.642], [4.456, 2.253, 9.441], [8.446, 4.38, 12.383], [8.358, 6.497, 8.127], [3.621, 10.322, 11.18], [5.84, 4.054, 12.215], [2.638, 3.97, 10.78], [4.256, 7.725, 7.674], [9.194, 6.518, 9.545], [0.725, 6.031, 11.466], [6.817, 6.023, 8.05], [6.638, 8.625, 12.458], [9.212, 7.666, 11.975], [9.452, 4.104, 14.986], [5.566, 0.994, 9.302], [9.848, 2.943, 7.849], [9.446, 10.3, 8.087], [6.9, 6.313, 11.303], [4.066, 5.213, 5.671], [1.141, 4.416, 11.412], [5.896, 3.523, 7.703], [5.955, 1.586, 5.777], [10.474, 4.151, 5.56], [6.244, 3.152, 6.157], [1.408, 8.662, 7.91], [2.59, 8.597, 5.669], [10.284, 9.016, 5.948], [8.441, 7.936, 7.447], [6.052, 2.742, 13.138], [9.271, 1.136, 10.641], [6.064, 0.06, 6.391], [7.864, 3.404, 5.97], [1.165, 8.214, 6.377], [2.559, 4.74, 5.223], [1.379, 4.453, 7.726], [7.197, 1.154, 9.263], [2.827, 1.288, 11.181], [1.242, 4.994, 6.174], [0.971, 6.608, 6.206], [2.62, 6.816, 9.382], [8.57, 1.16, 12.127], [8.544, 0.224, 9.464], [5.11, 10.554, 10.537], [7.087, 4.106, 9.926], [9.262, 3.897, 6.635], [3.867, 6.323, 8.464], [2.904, 9.356, 10.059], [5.434, 0.229, 7.891], [4.122, 8.143, 6.076], [0.566, 8.258, 10.284], [6.134, 4.733, 8.764], [9.126, 5.378, 7.277], [7.634, 10.082, 6.234], [3.843, 5.244, 7.27], [8.099, 1.097, 18.571], [6.446, 8.117, 22.711], [6.445, 10.841, 22.518], [4.018, 7.303, 16.067], [9.946, 8.117, 22.71], [8.198, 5.631, 24.472], [0.964, 1.035, 19.051], [10.575, 8.029, 18.523], [9.948, 10.84, 22.518], [1.195, 3.19, 24.522], [9.946, 4.338, 24.099], [1.423, 6.405, 18.706], [1.208, 8.879, 16.778], [4.695, 5.632, 24.473], [9.944, 2.866, 22.71], [10.438, 3.632, 16.71], [4.695, 8.44, 24.525], [8.196, 3.189, 24.528], [10.14, 8.808, 20.399], [3.06, 9.138, 16.046], [4.865, 5.9, 17.296], [9.947, 9.587, 24.101], [1.196, 8.439, 24.524], [1.197, 10.882, 24.475], [6.919, 5.043, 19.649], [3.037, 8.573, 20.619], [10.388, 5.294, 17.673], [3.608, 6.355, 14.455], [7.626, 10.645, 16.954], [6.417, 2.354, 18.409], [4.447, 4.296, 19.572], [1.195, 5.632, 24.473], [2.947, 4.337, 24.099], [6.406, 8.855, 20.611], [4.55, 9.736, 20.393], [4.757, 2.153, 13.841], [8.196, 10.88, 24.475], [4.657, 2.146, 20.937], [5.723, 8.232, 15.841], [9.948, 5.591, 22.515], [4.769, 7.206, 20.962], [2.947, 10.84, 22.518], [6.447, 5.591, 22.517], [6.447, 2.866, 22.712], [8.0, 2.29, 20.68], [6.447, 4.338, 24.1], [8.196, 7.002, 22.999], [10.456, 8.495, 15.436], [1.129, 10.801, 17.22], [1.659, 3.387, 15.982], [2.947, 2.866, 22.71], [3.178, 7.504, 18.954], [4.696, 3.19, 24.526], [4.696, 1.751, 23.001], [5.285, 6.133, 19.237], [8.197, 8.439, 24.527], [2.945, 5.591, 22.516], [2.946, 9.587, 24.1], [1.168, 2.15, 20.836], [7.013, 10.382, 19.646], [1.195, 7.001, 22.998], [6.447, 9.588, 24.101], [1.195, 1.751, 23.0], [2.946, 8.118, 22.708], [4.696, 10.881, 24.476], [1.572, 9.85, 20.061], [1.976, 6.833, 16.813], [2.925, 3.158, 20.363], [9.667, 10.494, 19.452], [8.195, 1.752, 23.001], [4.696, 7.002, 22.999], [6.249, 3.18, 20.2], [1.138, 7.323, 20.816], [6.078, 10.216, 14.347], [1.946, 1.463, 13.908], [8.089, 7.921, 16.942], [4.58, 7.003, 12.079], [4.821, 10.452, 17.943], [4.258, 3.525, 16.701], [9.902, 2.346, 18.169], [6.245, 7.901, 18.885], [9.61, 4.317, 20.276], [7.163, 3.131, 14.305], [8.34, 7.952, 20.825], [2.788, 2.011, 18.744], [1.797, 4.698, 19.611], [8.661, 10.139, 12.667], [0.908, 6.191, 14.351]]}, "run_times": ["melt and quench of 2 cells with the learned potential PET-MAD, 64 runs (160 atoms): 1,939 to 7,159 s each on 4 vCPUs (AMD EPYC, Intel Xeon).", "r²SCAN relaxation, 127 runs (160 atoms): 325 to 2,593 s each on 16 vCPUs (AMD EPYC, Intel Xeon).", "HSE06 single point, 4 runs (160 atoms): 514 to 801 s each on 16 vCPUs (AMD EPYC, Intel Xeon)."]}